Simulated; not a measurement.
{"formula": "KAuS", "space_group": "Cmcm", "property": "band gap under pressure", "method": {"name": "r²SCAN+rVV10, from cells of slightly less and more volume with the shape and atoms relaxed, at 0 K", "program": "dft", "known_error": "In our tests of r²SCAN on nine mostly stiff crystals without moments, the gap's dE/d ln V was on average 1.0 eV from the measured one and its dE/dP 7 meV per GPa, though a soft crystal's error per GPa can be many times that."}, "notes": ["The slopes leave out spin–orbit coupling, which can change them.", "The remaining notes are on the crystal's structure and ground state.", "The gap in r²SCAN+rVV10 is typically 20 to 30% too narrow, by our tests.", "With spin–orbit coupling a gap in r²SCAN+rVV10 is usually too narrow, so it needn't be nearer the real one than the gap without."], "caution": "Some of these results are doubtful; see the notes after them.", "structure": {"cell": {"a": 6.237, "b": 7.841, "c": 6.446}, "sites": [["K", "4c", 0, 0.3723, 0.25], ["Au", "4a", 0, 0, 0], ["S", "4c", 0, 0.7872, 0.25]], "relaxed_in": "r²SCAN+rVV10", "starting_structure": "a measured one from the Crystallography Open Database"}, "values": {"gap_slope_with_pressure_meV_per_GPa": -14.4, "gap_slope_with_log_volume_eV": 0.3, "least_direct_gap_slope_with_log_volume_eV": -0.37, "hydrostatic_bulk_modulus_GPa": 21.0}, "ground_state": {"method": "r²SCAN+rVV10", "program": "dft", "energy_above_hull_meV_per_atom": 0, "band_gap_eV": 2.38, "band_gap_with_spin_orbit_eV": 2.22, "magnetic_order": "none"}, "notes_on_the_results": {"notes": ["With 2% less and more volume (steps of 0.02 in ln V), and the shape and atoms relaxed, the pressure changes by +0.45 and −0.39 GPa, which is a bulk modulus of 21.0 GPa. Each 1% of volume changes a by 0.32%, b by 0.09% and c by 0.60%.", "The r²SCAN+rVV10 gap changes by −6 meV when squeezed and by +6 meV when stretched, so dE/d ln V is 0.30 eV and dE/dP is −14.4 meV per GPa.", "The least direct gap changes by +7 meV when squeezed and by −8 meV when stretched, so its dE/d ln V is −0.37 eV and its dE/dP is 17.7 meV per GPa.", "A slope of under 1 eV in the volume is within the method's error, so even its sign is unsure.", "The remaining notes are on the crystal's structure and ground state.", "Only estimates put some other structures of this formula higher, so one may still be lower. They rest partly on a stored DFT result in the DFT code's r²SCAN, shifted by a fit to the scale of the DFT code's r²SCAN+rVV10, and partly on a structure that a learned potential relaxed, and DFT didn't."]}, "run_times": {"this_property": ["r²SCAN+rVV10 relaxation in a fixed cell, 6 runs (6 atoms, 240 k-points): from 4 s (3 steps) to 10 s (4 steps) on 16 vCPUs (AMD EPYC), summing to 41 s.", "r²SCAN+rVV10 single point with band energies, 3 runs (6 atoms, 60 k-points, bands at 33 k-points): 6 to 8 s each on 4 vCPUs (AMD EPYC), summing to 21 s.", "Together these used 12 vCPU-minutes."]}}